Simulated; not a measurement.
{"formula": "CsRhH4", "space_group": "C2/c", "property": "refractive index and optical absorption", "method": {"name": "r²SCAN by independent particles, moved to HSE06's gap, without excitons, local fields, phonons or spin–orbit coupling", "program": "dft", "known_error": "In our tests on 54 crystals with direct gaps over 1.2 eV, it missed the refractive index measured below the gap by 3% on average, while Abbe numbers were about a quarter too high, and absorption near the edge was often only half the measured."}, "notes": ["The onsets share the error of HSE06's gap. In our tests on 13 compounds of Ru, Rh or Os without moments, to which it gave under 2.3 eV, HSE06's gap was always wider than the measured one, by 0.35 eV on average.", "Coordinates of k are in the reciprocal axes of the conventional cell.", "The remaining notes are on the crystal's structure and ground state.", "The gap in r²SCAN is typically 20 to 30% too narrow, by our tests."], "structure": {"cell": {"a": 6.398, "b": 12.869, "c": 4.91, "beta": 94.78}, "sites": [["Cs", "4e", 0, 0.1445, 0.25], ["Rh", "4e", 0, 0.4534, 0.25], ["H", "8f", 0.1117, 0.3631, 0.4163], ["H", "8f", 0.1549, 0.4518, 0.9861]], "relaxed_in": "r²SCAN", "starting_structure": "a calculated one from the Alexandria database"}, "values": {"refractive_index_at_long_wavelengths": 2.02, "electronic_permittivity": 4.07, "refractive_index_at_589_nm": 2.3, "refractive_index_at_589_nm_by_polarisation": {"perpendicular to the bc plane": 1.87, "along b": 1.88, "along c": 2.97}, "birefringence_at_long_wavelengths": 0.545, "birefringence_at_589_nm": 1.102, "abbe_number": null, "onset_of_direct_absorption_at_1_per_μm_eV": 2.33, "onset_above_band_gap_eV": 0.0, "onset_of_direct_absorption_at_10_per_μm_eV": 2.46, "direct_absorption_at_589_nm_per_μm": 0, "efficiency_of_an_ideal_solar_cell_0.5_μm_thick_by_direct_absorption_percent": 15.8}, "ground_state": {"method": "r²SCAN", "program": "dft", "energy_above_hull_meV_per_atom": 47, "magnetic_order": "none"}, "notes_on_the_results": {"notes": ["Every transition is moved up by 1.03 eV, which makes the least direct gap 2.33 eV, as in HSE06. That is also its band gap.", "The transition across r²SCAN's least direct gap, at a point near k = (0.32, 0.99, 0.39), is weak: its Kane energy 2|p|²/m is 0.83 eV, as a mean over polarisations. No transition at that point up to 3.0 eV higher has a mean Kane energy of 1 eV.", "Some polarisation reaches 1 per μm at 2.33 eV, and at 3.60 eV all of them do, a spread of 1.27 eV. The first polarisation lies perpendicular to the ab plane and the last perpendicular to the bc plane, 87° apart.", "Up to 9 eV, the mean ε₂, smoothed by 0.1 eV, has 5 peaks, of which the lowest in energy and the most prominent are 4.3 at 2.8 eV, 3.5 at 5.3 eV, 3.5 at 7.1 eV and 3.4 at 8.1 eV.", "The mean index rises by 0.3904 from 656 to 486 nm, for an Abbe number of 3.3, which doesn't count, since the crystal absorbs at or near those wavelengths.", "Sunlight (AM1.5G) offers 8.6 mA/cm² above the band gap of 2.33 eV, of which a film 500 nm thick on a mirror, with no reflection at its front, absorbs 8.5. With only the radiative loss of a perfect absorber with that gap, a film's efficiency would be 15.8%."]}, "run_times": {"this_property": ["HSE06 single point with band energies (12 atoms, 90 k-points, bands at 5 k-points): 14 s on 16 vCPUs (Intel Xeon).", "r²SCAN single point with independent-particle optics (12 atoms, 90 k-points, 82 bands, k·p interpolation between the k-points): 42 s on 4 vCPUs (Intel Xeon).", "r²SCAN single point with independent-particle optics (12 atoms, 90 k-points, 1 k-point for the optics, 27 empty bands): 14 s on 4 vCPUs (Intel Xeon).", "Together these used 7.5 vCPU-minutes."]}}